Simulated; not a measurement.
{"formula": "Ba4Pt3Zn", "space_group": "Pmm2", "property": "Bader charges", "method": {"name": "r²SCAN, with Bader's analysis of the density", "program": "our DFT code", "known_error": "In our tests on over 100 crystals, our DFT code's and VASP's mean charges of an element differed by 0.01 e in the median, and by about 0.3 e at most, in perchlorates, where our DFT code's match a calculation with all the electrons."}, "notes": ["Sites are numbered by element in the order of the structure's list, and are given only where an element's atoms differ by 0.05 e or more.", "A Bader charge is not an oxidation state: in a salt it's usually smaller, and in an alloy it also counts how the atoms share the space.", "Our own script averages the atoms' charges, and gives any maximum of the density on a bond between two like atoms of a non-metal or metalloid to those atoms.", "Electrons between the atoms, as in an electride, count as an atom's unless the density has a maximum there.", "The values leave out spin–orbit coupling."], "structure": {"cell": {"a": 4.482, "b": 4.607, "c": 12.033}, "sites": [["Ba", "1a", 0, 0, 0], ["Ba", "1b", 0, 0.5, 0.2983], ["Ba", "1c", 0.5, 0, 0.5129], ["Ba", "1d", 0.5, 0.5, 0.7709], ["Pt", "1a", 0, 0, 0.7224], ["Pt", "1b", 0, 0.5, 0.5656], ["Pt", "1c", 0.5, 0, 0.1964], ["Zn", "1d", 0.5, 0.5, 0.0963]], "relaxed_in": "r²SCAN", "starting_structure": "a calculated one from the Alexandria database"}, "values": {"mean_charges_e": {"Ba": 1.18, "Pt": -1.41, "Zn": -0.5}, "charges_of_unlike_sites_e": {"Ba1": 1.13, "Ba2": 1.19, "Ba3": 1.22, "Ba4": 1.19, "Pt1": -1.34, "Pt2": -1.35, "Pt3": -1.53}, "mean_basin_volumes_Å3": {"Ba": 29.3, "Pt": 34.5, "Zn": 27.8}}, "ground_state": {"method": "r²SCAN", "program": "our DFT code", "energy_above_hull_meV_per_atom": 54, "magnetic_order": "none"}, "run_times": {"this_property": ["Our DFT code, r²SCAN single point with Bader charges (8 atoms, 336 k-points): 43 s on 4 vCPUs (AMD EPYC)."]}}